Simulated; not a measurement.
{"material": "amorphous Ge₃₁Se₅₂Te₁₇", "nominal_atomic_percent": {"Ge": 31.0, "Se": 52.0, "Te": 17.0}, "how_its_cells_were_made": "A learned potential (a NEP) cooled 6 melts of about 100 atoms (starting temperature 1200 K) at 0.7 K/ps, under 0.3 GPa, and another, PET-MAD, annealed them. VASP, in r²SCAN+rVV10 without spin, then relaxed each glass's atoms and volume at 0 K. The melts were cooled under a load, which was chosen to bring six trial glasses near their measured densities. So fast a quench leaves more disorder than a real glass has, and the composition may really crystallise or unmix.", "cell": "Number 5 of 6. One cell's values scatter about the glass's.", "atoms_in_the_cell": {"Ge": 31, "Se": 52, "Te": 17}, "structure": {"method": "A learned potential's quench, last relaxed in r²SCAN+rVV10 by our DFT code.", "cubic_cell_side_angstrom": 14.796, "positions_angstrom": {"Ge": [[11.01, 10.94, 9.27], [13.5, 13.45, 7.56], [3.68, 5.26, 5.4], [10.56, 9.84, 12.26], [0.46, 6.78, 8.35], [14.45, 9.7, 7.68], [0.51, 1.37, 8.96], [12.9, 3.93, 7.54], [5.73, 4.51, 8.51], [2.65, 0.17, 10.96], [2.04, 1.11, 14.55], [14.07, 13.82, 1.1], [6.79, 3.37, 5.24], [4.79, 8.27, 12.47], [8.91, 4.7, 14.72], [9.31, 4.32, 7.68], [3.23, 10.58, 14.67], [3.79, 2.71, 2.95], [1.51, 5.6, 2.31], [8.12, 13.79, 8.35], [7.84, 10.21, 2.8], [5.42, 12.52, 9.9], [13.29, 11.54, 12.98], [8.2, 8.16, 14.49], [14.05, 3.0, 0.85], [10.77, 1.09, 7.6], [9.09, 12.82, 1.66], [1.41, 7.65, 13.71], [9.57, 1.4, 0.91], [2.59, 12.17, 2.43], [6.85, 4.93, 12.47]], "Se": [[9.01, 3.93, 12.45], [13.52, 1.1, 2.15], [7.11, 7.39, 12.29], [1.41, 9.99, 13.24], [8.68, 10.28, 13.69], [3.54, 12.86, 0.36], [7.7, 5.84, 8.55], [12.15, 2.22, 6.05], [5.99, 2.5, 7.32], [10.1, 8.74, 10.28], [3.91, 13.02, 4.22], [9.79, 2.53, 9.21], [3.14, 12.68, 10.55], [6.51, 4.74, 0.02], [0.37, 0.25, 6.89], [8.67, 11.51, 8.53], [6.83, 12.22, 2.05], [11.88, 14.36, 9.05], [1.77, 8.59, 7.44], [3.79, 0.99, 12.93], [6.95, 8.21, 1.71], [0.26, 0.11, 10.96], [2.89, 1.75, 9.18], [6.93, 13.11, 11.64], [9.91, 14.76, 2.8], [0.54, 14.15, 13.97], [0.35, 12.76, 2.98], [9.12, 3.69, 5.39], [2.72, 0.78, 2.02], [3.6, 6.74, 13.86], [5.31, 10.27, 13.62], [9.08, 14.77, 6.39], [14.46, 4.24, 2.87], [12.46, 9.22, 13.45], [5.77, 13.76, 7.9], [2.86, 9.82, 2.09], [0.33, 7.19, 0.97], [12.39, 12.34, 0.42], [9.19, 13.51, 14.14], [10.12, 10.81, 2.44], [10.09, 6.78, 14.71], [1.05, 3.17, 14.09], [11.25, 5.63, 7.9], [3.82, 5.76, 7.73], [11.06, 12.08, 11.62], [13.38, 8.05, 9.05], [3.57, 4.61, 1.54], [13.63, 2.96, 9.58], [9.62, 3.57, 1.86], [11.23, 1.25, 13.95], [2.76, 3.09, 5.05], [7.59, 9.83, 5.13]], "Te": [[6.18, 1.71, 3.33], [12.16, 12.28, 5.66], [12.18, 3.58, 13.88], [14.0, 10.32, 5.21], [14.73, 5.24, 6.29], [7.41, 0.51, 14.55], [3.6, 11.16, 5.9], [6.03, 5.7, 4.48], [2.1, 7.07, 4.39], [14.66, 11.78, 9.17], [5.02, 3.85, 10.96], [3.76, 8.61, 10.15], [8.12, 0.35, 10.6], [6.01, 10.02, 9.39], [1.64, 5.58, 10.35], [5.16, 9.08, 5.03], [14.57, 6.33, 12.17]]}}, "density": {"method": "The volume that VASP's r²SCAN+rVV10 gave after the learned potential's quench.", "known_error": "It was about 4% under the measured density in 32 chalcogenide glasses and films.", "g_per_cm3": 4.37}, "thermal_conductivity": {"method": "Calculated by the harmonic theory of Allen and Feldman, in r²SCAN+rVV10 without spin, by our plane-wave PAW DFT code. That relaxed the cell's atoms again at its volume, to 0.003 eV/Å, and found its force constants by perturbation theory, at 300 eV and Γ. They were interpolated to 4×4×4 wavevectors, with the long-ranged forces of the Born charges. A mode's diffusivity sums its couplings to the others by the heat flux, and we gave that sum's delta function a Gaussian's standard deviation of 0.38 meV, which is four spacings of the lower half of the modes. The modes have Bose–Einstein statistics, and the structure is frozen at every temperature. Anharmonicity, the long free paths of sound waves, any electrons' heat and a film's interfaces are left out.", "known_error": "It usually reads low, and it failed its check on changes. For about 35 chalcogenide glasses and films at room temperature, it gave a median of about 0.75 of the measured value, and 0.6 to 1.15 for eight in ten. Most bulk selenides read about 0.7, as did Ge₂Sb₂Te₅, the best-measured film, while one laboratory's films and two Te-rich glasses mostly read high. It followed the changes among bulk Ge–Ga–Se glasses, but among like tellurides it did worse than assuming none. Other temperatures are unchecked, and many such glasses soften or crystallise below 600 K.", "at_300_k_w_per_m_k": 0.136, "along_x_y_and_z_at_300_k_w_per_m_k": [0.156, 0.144, 0.107], "by_temperature_w_per_m_k": {"100 K": 0.121, "150 K": 0.129, "200 K": 0.133, "250 K": 0.135, "300 K": 0.136, "400 K": 0.137, "500 K": 0.137, "600 K": 0.138}}, "dielectric_response": {"method": "Perturbation theory in r²SCAN+rVV10 by our DFT code, on one shifted k-point, with the ions' part from the harmonic modes at Γ. One soft mode can dominate that part in a cell.", "known_error": "These weren't checked against measurements, and defect levels in a quenched cell's gap can inflate them. In 99 chalcogenide cells the electronic constant was a median 6% above that of a method in VASP, and the static one 9%.", "electronic_dielectric_constant": 7.17, "static_dielectric_constant": 9.66, "mean_born_charges_e": {"Ge": 2.37, "Se": -1.33, "Te": -0.24}}, "run_times": ["r²SCAN+rVV10 relaxation, perturbation theory with a field and Allen–Feldman sums in our DFT code (100 atoms): 1,161 s on 16 vCPUs (AMD EPYC)."]}